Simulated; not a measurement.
{"formula": "Eu2W3O12", "space_group": "C2/c", "property": "a calculation that gave no result", "of": "the electronic and static permittivities, Born charges and optical vibrations at Γ", "method": {"name": "the dielectric response, starting from the crystal as relaxed in r²SCAN+D4", "program": "our DFT code", "in_general": "Perturbation theory gives the electronic permittivity and, except in most magnets, the Born charges. Where it can't take the ground state's functional, another stands in. Harmonic vibrations give the ions' part. Against measurements, r²SCAN's electronic permittivity was typically 5% off (HSE06's 2%), at worst 31% high or 66% low, and the top frequency 3%. Across 120 crystals, r²SCAN's static permittivity was typically 4% off below 20, and 21% above. Our DFT code gives the electrons' response and force constants. A repeat uses VASP. Our own scripts take slopes where runs give only forces or Berry phases, impose symmetry and sum rules, find the modes, and apply Gonze and Lee's formulas."}, "notes": ["Its times may leave out other runs that it had begun."], "structure": {"cell": {"a": 7.646, "b": 11.353, "c": 11.46, "beta": 109.31}, "sites": [["Eu", "8f", 0.1648, 0.1236, 0.093], ["W", "4e", 0, 0.8681, 0.25], ["W", "8f", 0.1464, 0.392, 0.555], ["O", "8f", 0.0552, 0.2833, 0.4433], ["O", "8f", 0.0554, 0.4646, 0.9188], ["O", "8f", 0.125, 0.2108, 0.8901], ["O", "8f", 0.137, 0.0446, 0.4553], ["O", "8f", 0.1694, 0.042, 0.722], ["O", "8f", 0.227, 0.3158, 0.6989]], "relaxed_in": "r²SCAN+D4", "starting_structure": "a measured one from the Crystallography Open Database"}, "notes_on_the_results": {"notes": ["The electrons did not reach self-consistency."]}, "run_times": {"this_calculation": ["Our DFT code, r²SCAN+D4 single point with Berry-phase polarisation (34 atoms, 144 k-points, spin-polarised): 9.1 min on 16 vCPUs (Intel Xeon).", "Our DFT code, r²SCAN+D4 single point with Berry-phase polarisation, with its SCF unconverged, 3 runs (34 atoms, 144 k-points, spin-polarised): 17 to 31 min each on 16 vCPUs, summing to 68 min.", "Together these used 21 vCPU-hours."]}}